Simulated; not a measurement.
{"formula": "BaAgScS3", "space_group": "Pnma", "property": "point defect", "of": {"defect": "La on Ba's site"}, "method": {"name": "DD-RSH-CAM supercell at one k-point, with the atoms held where r²SCAN left them after a search in PBEsol, and corrected for its size", "program": "VASP 6.6.1, with our DFT code for the band gap and the permittivities, and pydefect 0.10.1 for the correction", "known_error": "Seventeen donors' levels were 0.19 eV from measured ones on average, but the six deeper than 0.1 eV were 0.4 off and the worst 1.7."}, "notes": ["Charges from +1 to −1 were calculated, in a supercell of 72 atoms whose images lie 10.1 Å apart. There, at one mean-value k-point, away from Γ, VASP relaxed ten defect structures with PBEsol, and then, with r²SCAN, the best at each charge that the defect held. A relaxation stops, often at its first step in the second functional, once it is predicted to gain under 4 meV more in the first or 8 meV in the second, and that gain is counted. One that runs out of steps may have up to 50 meV left. The size correction (after Kumagai and Oba) uses a static permittivity of 13 to 20 by axis.", "The remaining notes are on the crystal's structure and ground state.", "r²SCAN puts Cu's and Ag's filled d levels too high, so such a compound's gap is typically 0.6 to 1.1 eV too narrow, and can close."], "caution": "Some of these results are doubtful; see the notes after them.", "values": {"stable_charges": null, "transition_levels": null}, "structure": {"cell": {"a": 13.721, "b": 4.006, "c": 10.132}, "sites": [["Ag", "4c", 0.0047, 0.25, 0.0959], ["Ba", "4c", 0.2651, 0.25, 0.5464], ["Sc", "4c", 0.4837, 0.25, 0.838], ["S", "4c", 0.1073, 0.25, 0.8612], ["S", "4c", 0.136, 0.25, 0.2666], ["S", "4c", 0.4097, 0.25, 0.0684]], "relaxed_in": "r²SCAN", "starting_structure": "a calculated one from the Open Quantum Materials Database"}, "ground_state": {"method": "r²SCAN", "program": "our DFT code", "energy_above_hull_meV_per_atom": 22, "magnetic_order": "none"}, "notes_on_the_results": {"notes": ["VASP then ran DD-RSH-CAM on two of the defect's structures and on the perfect cell, with the atoms held. Those are the states that were stable in r²SCAN or might become so, with any other spin that lay lowest in PBEsol but that neither of the two could hold, and the hybrid hasn't tested any other charge. The valence-band top is the perfect cell's highest level, moved by r²SCAN's step from its k-point to the true top, and the gap of 2.3 eV is DD-RSH-CAM's by our DFT code. DD-RSH-CAM's share of exact exchange falls from 100% at short range to 16% at long range, which is the inverse of the crystal's electronic permittivity, and is half way between at 0.4 Å.", "Its levels in DD-RSH-CAM aren't settled, since at a charge of 0 a carrier has a wide orbital, which in so small a cell gains up to 0.2 eV too much by exchange with itself.", "Counting from the valence-band top, the study from r²SCAN's energies, in HSE06's gap of 1.9 eV, has (+1/0) shallow, about 0.037 eV from the conduction-band bottom by a hydrogen-like model.", "These further numbers aren't settled. By DD-RSH-CAM's own states, at +1 and 0, (+1/0) lies 0.09 eV below the conduction-band bottom. The energy of so spread an electron depends on the cell. At its one k-point, the perfect crystal's lowest empty level lies 0.33 eV above the conduction-band bottom, and the electron gains up to 0.24 eV by exchange with itself."]}, "run_times": {"this_property": ["Our DFT code, r²SCAN DFPT permittivity and Born charges with their ground state (24 atoms, 48 k-points, further k-points of its own for the field's response): 3.3 min on 16 vCPUs (Intel Xeon).", "Our DFT code, RPA@r²SCAN dielectric matrix at one q-point with its ground state (24 atoms, 2 k-points, 2,323 empty bands, 100 eV screening cutoff): 1.7 min on 16 vCPUs (AMD EPYC).", "Our DFT code, DD-RSH-CAM single point (24 atoms, 32 k-points): 5.9 min on 32 vCPUs (Intel Xeon).", "Our DFT code, r²SCAN single point (24 atoms, 20 k-points): 15 s on 4 vCPUs (Intel Xeon).", "Our DFT code, HSE06 single point (24 atoms, 32 k-points): 2.3 min on 32 vCPUs (Intel Xeon).", "Our DFT code, r²SCAN single point with band energies (24 atoms, 63 k-points, bands at 4 k-points): 12 s on 16 vCPUs (Intel Xeon).", "Our DFT code, r²SCAN DFPT Γ-point phonons, permittivity and Born charges with their ground state (24 atoms, 48 k-points, further k-points of its own for the field's response): 4.8 min on 16 vCPUs (Intel Xeon).", "pydefect, finite-size charge corrections, 10 runs: 1 to 3 s each on 4 vCPUs (AMD EPYC), summing to 22 s.", "Its runs, timed or not, include those on the perfect crystal, and the semilocal search for the defect's structures."]}}